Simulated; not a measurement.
{"formula": "BaAu2Sn2", "space_group": "P4/nmm", "property": "surface energy and work function", "of": {"face": "(0 0 1)", "terminations": ["Ba, with Sn at 1.32 Å beneath it as cut", "Au, with 2 Sn at 1.46 Å beneath it as cut"]}, "method": {"name": "r²SCAN on a slab", "program": "dft", "known_error": "In our r²SCAN tests, work functions were 0.2 eV too low on average and up to 0.7 (37 faces of 16 crystals), and five elements' mean surface energies within 21% of measurement; compounds' are untested."}, "notes": ["The surface stress is rough: in our test on one face of a metal, it went from 0.8 to 1.9 N/m with the mesh and the thickness.", "The cut breaks 17.0 Ba–Au (3.71 Å), 17.0 Ba–Sn (3.77 Å) and 4.3 Au–Sn (2.76 Å) bonds per nm², for the two new faces together.", "The slab's two sides differ, so its energy and stress are their means, and any pair of numbers is in the order of the terminations.", "The slab is bare and stoichiometric. A learned potential (PET-OMat) chose its cut and starting positions, from which r²SCAN relaxed it, with its middle held. A reconstruction may have been missed, and no other thickness was tried.", "The values leave out spin–orbit coupling."], "caution": "The crystal's structure or ground state is in some doubt; see the notes after the results.", "values": {"mean_surface_energy_J_per_m2": 0.84, "work_function_eV": [1.87, 4.65], "mean_tensile_surface_stress_averaged_over_directions_N_per_m": -0.3, "outer_atoms_move_out_from_slab_middle_A": [{"Ba": -0.27}, {"Au": -0.25}]}, "structure": {"origin_choice": 2, "cell": {"a": 4.844, "c": 11.214}, "sites": [["Ba", "2c", 0.25, 0.25, 0.2421], ["Au", "2a", 0.75, 0.25, 0], ["Au", "2c", 0.25, 0.25, 0.6303], ["Sn", "2b", 0.75, 0.25, 0.5], ["Sn", "2c", 0.25, 0.25, 0.876]], "relaxed_in": "r²SCAN", "starting_structure": "a measured one from the Crystallography Open Database", "slab": {"atoms": 10, "thickness_A": 11.2, "surface_cell": {"a": 4.84, "b": 4.84, "gamma": 90.0}}}, "ground_state": {"method": "r²SCAN", "program": "dft", "energy_above_hull_meV_per_atom": 0, "magnetic_order": "none"}, "notes_on_the_results": {"notes": ["Another cut of this face gives 0.89 J/m², as the mean of its two sides.", "The remaining notes are on the crystal's structure and ground state.", "Learned potentials relaxed some other structures of this formula and put them higher, and DFT didn't calculate them, so one may still be lower."]}, "run_times": {"this_property": ["The learned potential PET-OMat, first guess at the structure, which DFT may not use (10 atoms): 8 s on 4 vCPUs (Intel Xeon).", "The learned potential PET-OMat, screening and relaxations of candidate slabs, 3 runs (at most 112 atoms): from 28 s (1 face) to 4.2 min (13 faces) on 16 vCPUs, summing to 5.2 min.", "r²SCAN relaxation in a fixed cell, 4 runs (cell with vacuum): from 12 s (10 atoms, 64 k-points, 4 steps) to 83 s (40 atoms, 18 k-points, 6 steps) on 16 vCPUs (AMD EPYC), summing to 3.0 min.", "r²SCAN single point, 7 runs: from 13 s (10 atoms, 864 k-points) to 85 s (40 atoms, 40 k-points, cell with vacuum) on 16 vCPUs (AMD EPYC), summing to 4.2 min.", "r²SCAN single point (10 atoms, 144 k-points, cell with vacuum): 36 s on 4 vCPUs (AMD EPYC).", "Together these used 3.3 vCPU-hours.", "These runs were for 4 cuts of its faces together."]}}